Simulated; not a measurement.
{"formula": "ZrTi4Ru", "space_group": "C2/m", "property": "Bader charges", "method": {"name": "r²SCAN, with Bader's analysis of the density", "program": "our DFT code", "known_error": "In our tests on over 100 crystals, our DFT code's and VASP's mean charges of an element differed by 0.01 e in the median, and by about 0.3 e at most, in perchlorates, where our DFT code's match a calculation with all the electrons."}, "notes": ["Sites are numbered by element in the order of the structure's list, and are given only where an element's atoms differ by 0.05 e or more.", "A Bader charge is not an oxidation state: in a salt it's usually smaller, and in an alloy it also counts how the atoms share the space.", "Our own script averages the atoms' charges, and gives any maximum of the density on a bond between two like atoms of a non-metal or metalloid to those atoms.", "Electrons between the atoms, as in an electride, count as an atom's unless the density has a maximum there."], "structure": {"cell": {"a": 9.777, "b": 4.525, "c": 5.578, "beta": 123.09}, "sites": [["Zr", "2a", 0, 0, 0], ["Ti", "4i", 0.294, 0, 0.6499], ["Ti", "4i", 0.3473, 0, 0.1919], ["Ru", "2c", 0, 0, 0.5]], "relaxed_in": "r²SCAN", "starting_structure": "a calculated one from the Alexandria database"}, "values": {"mean_charges_e": {"Zr": 0.79, "Ti": 0.48, "Ru": -2.71}, "charges_of_unlike_sites_e": {"Ti1": 0.17, "Ti2": 0.79}, "mean_basin_volumes_Å3": {"Zr": 17.2, "Ti": 14.6, "Ru": 27.8}}, "ground_state": {"method": "r²SCAN", "program": "our DFT code", "energy_above_hull_meV_per_atom": 38, "magnetic_order": "none"}, "run_times": {"this_property": ["Our DFT code, r²SCAN single point with Bader charges (6 atoms, 864 k-points): 40 s on 4 vCPUs (AMD EPYC)."]}}